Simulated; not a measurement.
{"formula": "Sr2Nb2O7", "space_group": "Cmcm", "property": "quasiparticle band gap", "method": {"name": "G₀W₀ from r²SCAN, without phonons or spin–orbit coupling, but for the values that name the coupling", "program": "dft", "known_error": "In our tests on 47 oxides of early transition metals, G₀W₀ from r²SCAN was nearly always too wide: by 0.3 eV on average against ten band gaps, and by 1.2 against 37 edges of absorption. With Ti, V or Cr that is probably partly because our basis is incomplete."}, "notes": ["For the gap with spin–orbit coupling, each band edge is moved as the coupling moves it in r²SCAN.", "Excitons absorb light below this gap: by some tens of meV in a covalent semiconductor, by up to several tenths of an eV in an oxide, and by 1 to 4 eV where molecular ions or separate groups, such as NO₂⁻ or VO₄³⁻, hold them.", "The DFT code gives the quasiparticle levels, and our own scripts extrapolate them in plane waves and k-points and interpolate them onto a denser mesh of k-points.", "Coordinates of k are in the reciprocal axes of the conventional cell."], "caution": "Some of these results are doubtful; see the notes after them.", "values": {"band_gap_eV": 4.2, "gap_type": "indirect, but nearly direct", "valence_top_at": "zone-boundary point k = (0.5, 0.5, 0)", "conduction_bottom_at": "Γ", "least_direct_gap_eV": 4.22, "least_direct_gap_at": "Γ", "numerical_error_eV": 0.07, "quasiparticle_weight_at_valence_top": 0.75, "quasiparticle_weight_at_conduction_bottom": 0.79, "gap_between_the_same_states_in_r²SCAN_eV": 2.83, "gap_between_the_same_states_with_bare_exchange_eV": 13.1, "band_gap_with_spin_orbit_eV": 4.2, "least_direct_gap_with_spin_orbit_eV": 4.22}, "measured": ["Measured on Sr2Nb2O7 (phase not stated): band gap 3.9 eV (indirect, with tail to 3.4 eV, photoelectrolysis quantum efficiency).", "Measured on Sr2Nb2O7 (layered perovskite, Cmc21): band gap 3.9 eV."], "structure": {"cell": {"a": 3.968, "b": 27.192, "c": 5.706}, "sites": [["Sr", "4c", 0, 0.2881, 0.25], ["Sr", "4c", 0, 0.5528, 0.25], ["Nb", "4c", 0, 0.1608, 0.25], ["Nb", "4c", 0, 0.9444, 0.25], ["O", "4a", 0, 0, 0], ["O", "4c", 0, 0.4528, 0.25], ["O", "4c", 0, 0.6504, 0.25], ["O", "8f", 0, 0.0997, 0.0071], ["O", "8f", 0, 0.2072, 0.0117]], "relaxed_in": "r²SCAN", "starting_structure": "a guess, made by putting other elements into another crystal's structure, and relaxing or resizing it with learned potentials"}, "ground_state": {"method": "r²SCAN", "program": "dft", "energy_above_hull_meV_per_atom": 6, "band_gap_eV": 2.83, "magnetic_order": "none"}, "notes_on_the_results": {"notes": ["Other k-points, in another valley or along a flat band, lie so near an edge in energy that whether the gap is direct is too close to tell. Taken at face value, the valence band is about as high at a point near k = (0.33, 0, 0) as at the zone-boundary point k = (0.5, 0.5, 0).", "In r²SCAN the valence-band top is at a point near k = (0.35, 0, 0), where G₀W₀'s band is too near its own top to tell which is higher.", "On 15 k-points, with the screening and the empty bands cut off at 100 eV, G₀W₀'s gap is an unconverged 3.96 eV. Extrapolating the mesh, from 6 and 15 points, changes that by 0.00 eV. Extrapolating the basis, by runs with harder PAW files and cutoffs of up to 260 eV on a coarser mesh, and by a remainder that is fitted to higher cutoffs in small cells, changes it by +0.25 eV. An edge lies between the mesh's points, where the correction is interpolated. The numerical error is about ±0.07 eV, mostly from the basis.", "Spin–orbit coupling changes r²SCAN's gap by under 0.02 eV.", "The remaining notes are on the crystal's structure and ground state.", "The crystal lies 6 meV per atom above another structure of this formula, in space group Pna2_1."]}, "run_times": {"this_property": ["G₀W₀@r²SCAN quasiparticle energies with their ground state, 3 runs (22 atoms): from 32 s (6 k-points, 787 bands, 100 eV screening cutoff) to 2.0 min (2×2×2 k-mesh, 840 bands, 105 eV screening cutoff) on 4 vCPUs (AMD EPYC), summing to 3.4 min.", "G₀W₀@r²SCAN quasiparticle energies with their ground state, 2 runs (22 atoms): 25 s (15 k-points, 787 bands, 100 eV screening cutoff) and 90 s (2×2×2 k-mesh, 1,570 bands, 165 eV screening cutoff) on 16 vCPUs (AMD EPYC).", "G₀W₀@r²SCAN quasiparticle energies with their ground state (22 atoms, 2×2×2 k-mesh, 3,019 bands, 260 eV screening cutoff): 3.6 min on 60 vCPUs (Intel Xeon).", "r²SCAN single point with band energies (22 atoms, 40 k-points, bands at 6 k-points): 11 s on 4 vCPUs (AMD EPYC).", "r²SCAN+SOC single point with band energies (22 atoms, 40 k-points, with a search for the band edges over many further k-points): 20 s on 16 vCPUs (AMD EPYC).", "r²SCAN single point with band energies (22 atoms, 40 k-points, bands at 1 k-point): 14 s on 4 vCPUs (AMD EPYC).", "Together these used 4.5 vCPU-hours."]}}